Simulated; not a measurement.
{"material": "amorphous SiO₂/largely crystalline HfO₂ with an oxide layer of Rb, at 10.9×10¹⁴ cations/cm²", "family": "thinner and thicker dipole layers between amorphous silica and largely crystalline hafnia", "design": {"dopant": "Rb", "codopant": null, "share": 50, "cations": 12}, "added_cations_1e14_per_cm2": {"Rb": 10.88}, "method": "Learned potentials made this structure. NEP89 quenched the two films, and PET-MAD relaxed them, and then, with every mass set to 25 u, melted the middle of the stack at 5000 K, held it at 3200 K for 4.5 ps, cooled it to 1400 K in 9 ps and then to 100 K, and relaxed it. r²SCAN at 500 eV (PAW, Γ point, dipole correction) then relaxed it for up to 12 steps, towards 0.12 eV/Å. Atoms tagged 0 stayed where the potentials put them, and those tagged 2 moved as one body. The undoped stacks' and crystalline oxides' values were calculated beforehand in the DFT code, with the same PAW files. A threshold shift is the vacuum step of a blank, which is the same stack with a layer of HfO₂, less this stack's. The blank's layer has as many cations as this one. What HSE06 adds to the blank is taken from a blank with eight. No cell was tested for whether bonds still join the silica to the hafnia.", "check_against_measurements": "At this dose the method failed its check. With La, Al and Y, mean shifts from the blank were 0.37 V off, where predicting no shift gives 0.29, though the three came out in the measured order. From the stack with no layer, which wasn't the check's zero, they were 0.20 V off. The measured values were interpolated or scaled from other doses, and the other elements and quantities are unchecked at this one. No measured shift was compared for Rb.", "limits": "There is no silicon channel, gate metal or fixed charge, and the layer was put at the interface by hand. The potentials have no explicit long-range electrostatics. PET-MAD's energies favour large dipoles more than r²SCAN's do, so it probably exaggerates differences between layers. The slab's free faces can set its gap. The melt's height is fixed by an assumed volume for each oxide, which the added thickness mostly repeats.", "note": "This is one small glass. Its step scatters from glass to glass by 0.6 to 1.2 V, depending on the layer, so only the mean of many is a prediction. A state's shares are as the DFT code divides it among the atoms, and another division would give other shares.", "zero_of_the_shifts": "The blank only adds HfO₂ to HfO₂, which should shift nothing, yet its vacuum step lies 0.41 ± 0.05 V from that of the stack with no layer, for an unknown cause. So the zero of these shifts is unsure by about that much, and those from the blank were mostly more negative than the measured ones.", "threshold_shift_of_all_cells_V": {"mean": -2.973, "standard_error": 0.124, "cells": 98, "mean_from_the_stack_with_no_layer": -2.576}, "r2SCAN": {"vacuum_step_hafnia_less_silica_eV": 1.696, "slab_gap_eV": 2.096, "highest_filled_state_shares": {"O": 0.94, "Si": 0.0, "Hf": 0.03, "Rb": 0.03}, "lowest_empty_state_shares": {"O": 0.66, "Si": 0.26, "Hf": 0.0, "Rb": 0.08}, "threshold_shift_V": -3.149, "largest_force_left_eV_per_angstrom": 0.057, "dopants": {"Rb": {"effective_coordination_number": 4.87, "oxygen_bond_angstrom": 2.866, "share_of_its_oxygens_on_Si": 0.5, "share_of_its_oxygens_on_Hf": 0.56}}, "Si_O_Si_bridges": 45, "oxygens_on_one_Si": 6, "O_O_bonds": 0}, "structure_from_the_learned_potentials": {"cell_angstrom": [10.5, 10.5, 31.0], "elements": "O Si O Si O O Si Si O Si O Si O O O O Si O O O O Si Si O O O Si O O O O O Si O O O O Si O O O O Si O O Si Si Si O O O Si O O Si O O O O O O Si Si O O O O O Si Si Si Si O O O O O Hf O Hf O Hf O O O O Hf O O O Hf O O O Hf Hf O O O O O Hf O O O Hf O O O O O Hf Hf Hf Hf Hf Hf O O Hf O O O O Hf Hf O Hf O O Hf O Hf O O O O Hf Hf Hf O O O O Rb Rb O Rb Rb O O Rb O Rb Rb O Rb Rb O Rb Rb Rb", "tags": "110001111000001110101000011001101010100010010100000011001001111111111100121211121111221212211211111221221222122112122122212212122222111122121211111111111111111111", "positions_angstrom": [[4.085, 10.209, 13.95], [7.12, 2.337, 11.353], [5.775, 4.204, 5.652], [0.482, 7.724, 6.295], [7.397, 4.171, 7.662], [3.127, 4.093, 10.119], [5.69, 10.212, 11.062], [5.289, 9.187, 13.851], [6.607, 3.47, 12.411], [7.151, 4.893, 6.215], [1.87, 5.605, 8.53], [2.647, 4.184, 8.541], [4.549, 8.046, 6.553], [10.038, 4.964, 7.526], [7.014, 2.676, 9.779], [6.571, 5.573, 11.005], [5.922, 6.69, 10.035], [0.224, 9.252, 5.751], [7.202, 7.772, 9.993], [6.677, 8.81, 7.666], [5.982, 1.188, 11.71], [1.114, 0.074, 6.203], [10.056, 5.0, 5.895], [2.691, 8.866, 8.456], [0.391, 0.531, 7.571], [0.117, 3.877, 11.618], [3.433, 5.396, 11.092], [0.072, 7.45, 7.87], [1.223, 1.496, 5.422], [10.307, 5.964, 10.089], [0.747, 1.394, 12.016], [8.544, 4.627, 5.391], [2.77, 9.915, 9.7], [0.797, 4.043, 5.415], [2.0, 5.845, 11.662], [3.434, 2.932, 5.706], [6.883, 10.228, 9.943], [5.918, 7.465, 7.184], [4.088, 4.281, 7.805], [10.306, 6.548, 5.413], [6.495, 5.787, 13.68], [8.363, 1.619, 7.756], [0.286, 5.98, 8.551], [8.622, 2.029, 11.869], [2.669, 10.062, 6.257], [5.999, 4.962, 12.404], [9.507, 0.617, 8.379], [7.537, 9.067, 9.011], [5.611, 6.534, 8.476], [2.092, 7.518, 6.243], [8.942, 9.605, 8.484], [4.738, 3.371, 6.609], [10.058, 2.741, 14.024], [10.021, 1.023, 9.853], [7.131, 2.637, 8.146], [1.788, 3.089, 7.668], [10.26, 6.28, 12.816], [5.706, 2.26, 7.379], [6.842, 6.506, 6.247], [6.868, 7.07, 15.986], [4.258, 10.007, 10.313], [10.097, 2.572, 12.472], [5.691, 6.467, 15.043], [4.359, 4.81, 12.325], [4.334, 6.68, 10.572], [1.472, 9.614, 10.733], [5.762, 9.074, 12.19], [2.259, 1.009, 9.631], [0.928, 0.703, 10.568], [0.348, 5.507, 11.592], [1.808, 2.898, 6.031], [3.081, 8.616, 6.891], [8.884, 7.842, 21.401], [2.078, 8.954, 25.605], [0.407, 6.34, 16.939], [5.578, 8.952, 25.601], [5.485, 5.171, 22.003], [0.255, 6.685, 21.473], [5.612, 7.682, 21.141], [3.829, 2.555, 25.167], [0.106, 5.469, 19.916], [3.826, 0.967, 21.367], [7.512, 10.454, 19.864], [0.284, 0.049, 19.803], [3.831, 4.024, 23.776], [7.331, 4.023, 23.785], [9.008, 3.971, 20.22], [2.087, 6.511, 25.55], [1.991, 0.009, 21.928], [0.328, 4.027, 23.789], [7.328, 2.55, 25.172], [8.652, 8.259, 18.178], [5.646, 0.277, 21.956], [9.078, 6.51, 25.557], [3.75, 6.896, 21.216], [0.363, 1.578, 21.349], [3.247, 7.909, 19.567], [4.754, 5.37, 15.687], [2.168, 5.33, 21.988], [2.082, 3.703, 25.597], [7.332, 1.298, 23.586], [1.919, 9.24, 20.269], [3.837, 6.552, 23.591], [0.321, 1.301, 23.591], [7.777, 5.824, 19.798], [5.581, 5.142, 24.073], [0.326, 9.273, 23.791], [7.331, 6.551, 23.594], [3.38, 0.077, 19.661], [3.827, 9.272, 23.785], [9.076, 3.702, 25.605], [9.621, 6.348, 18.362], [3.761, 3.988, 21.469], [3.83, 7.804, 25.178], [8.011, 8.95, 16.207], [0.328, 7.806, 25.185], [9.078, 5.142, 24.081], [2.313, 2.516, 21.478], [5.58, 1.258, 25.537], [7.329, 7.803, 25.181], [3.827, 1.298, 23.585], [9.157, 0.061, 21.86], [7.331, 9.27, 23.787], [5.58, 6.508, 25.551], [9.126, 9.333, 20.042], [0.327, 2.554, 25.175], [9.132, 2.574, 21.812], [5.58, 10.386, 24.068], [0.331, 6.553, 23.599], [9.076, 8.954, 25.609], [2.077, 10.39, 24.074], [5.576, 3.7, 25.598], [7.215, 6.58, 21.496], [3.807, 5.263, 19.986], [1.97, 7.879, 21.775], [9.083, 5.306, 21.989], [2.077, 1.262, 25.542], [9.077, 10.39, 24.075], [7.473, 1.306, 21.369], [2.082, 5.143, 24.075], [7.43, 2.746, 19.948], [9.075, 1.26, 25.548], [0.092, 2.766, 19.777], [9.004, 4.47, 18.028], [5.949, 4.834, 18.192], [1.89, 4.252, 18.34], [9.655, 9.07, 15.25], [2.189, 5.579, 14.757], [5.616, 8.703, 18.661], [7.596, 0.183, 16.865], [6.708, 9.456, 14.557], [9.698, 1.758, 17.451], [4.813, 2.532, 20.66], [1.476, 8.946, 13.454], [1.294, 8.819, 16.974], [0.322, 7.979, 19.726], [3.453, 2.079, 12.891], [7.439, 1.606, 14.63], [4.787, 7.67, 14.32], [9.062, 5.172, 15.088], [5.727, 1.45, 18.234], [8.461, 8.213, 12.666]]}, "structure_after_r2SCAN": {"cell_angstrom": [10.5, 10.5, 31.0], "elements": "O Si O Si O O Si Si O Si O Si O O O O Si O O O O Si Si O O O Si O O O O O Si O O O O Si O O O O Si O O Si Si Si O O O Si O O Si O O O O O O Si Si O O O O O Si Si Si Si O O O O O Hf O Hf O Hf O O O O Hf O O O Hf O O O Hf Hf O O O O O Hf O O O Hf O O O O O Hf Hf Hf Hf Hf Hf O O Hf O O O O Hf Hf O Hf O O Hf O Hf O O O O Hf Hf Hf O O O O Rb Rb O Rb Rb O O Rb O Rb Rb O Rb Rb O Rb Rb Rb", "tags": "110001111000001110101000011001101010100010010100000011001001111111111100121211121111221212211211111221221222122112122122212212122222111122121211111111111111111111", "positions_angstrom": [[3.833, 10.04, 13.69], [7.14, 2.3, 11.354], [5.775, 4.204, 5.652], [0.482, 7.724, 6.295], [7.397, 4.171, 7.662], [3.103, 4.069, 10.106], [5.675, 10.199, 11.039], [5.079, 9.061, 13.719], [6.642, 3.447, 12.392], [7.151, 4.893, 6.215], [1.87, 5.605, 8.53], [2.647, 4.184, 8.541], [4.549, 8.046, 6.553], [10.038, 4.964, 7.526], [7.007, 2.652, 9.772], [6.566, 5.56, 10.985], [5.91, 6.69, 10.045], [0.224, 9.252, 5.751], [7.202, 7.763, 9.973], [6.677, 8.81, 7.666], [6.023, 1.14, 11.734], [1.114, 0.074, 6.203], [10.056, 5.0, 5.895], [2.691, 8.866, 8.456], [0.391, 0.531, 7.571], [0.065, 3.912, 11.545], [3.421, 5.366, 11.092], [0.072, 7.45, 7.87], [1.223, 1.496, 5.422], [10.303, 5.998, 10.078], [0.796, 1.468, 11.973], [8.544, 4.627, 5.391], [2.777, 9.942, 9.684], [0.797, 4.043, 5.415], [1.989, 5.824, 11.644], [3.434, 2.932, 5.706], [6.881, 10.228, 9.924], [5.918, 7.465, 7.184], [4.088, 4.281, 7.805], [10.306, 6.548, 5.413], [6.461, 5.763, 13.647], [8.363, 1.619, 7.756], [0.286, 5.98, 8.551], [8.657, 2.01, 11.836], [2.669, 10.062, 6.257], [5.996, 4.92, 12.378], [9.507, 0.617, 8.379], [7.537, 9.067, 9.011], [5.611, 6.534, 8.476], [2.092, 7.518, 6.243], [8.942, 9.605, 8.484], [4.738, 3.371, 6.609], [10.113, 2.784, 13.982], [10.036, 1.017, 9.842], [7.131, 2.637, 8.146], [1.788, 3.089, 7.668], [10.248, 6.308, 12.81], [5.706, 2.26, 7.379], [6.842, 6.506, 6.247], [6.628, 7.051, 15.946], [4.284, 10.069, 10.208], [10.118, 2.612, 12.434], [5.532, 6.385, 14.962], [4.367, 4.738, 12.273], [4.316, 6.647, 10.554], [1.496, 9.658, 10.729], [5.672, 8.979, 12.074], [2.257, 1.025, 9.554], [0.962, 0.745, 10.547], [0.337, 5.533, 11.588], [1.808, 2.898, 6.031], [3.081, 8.616, 6.891], [8.677, 7.858, 21.451], [1.886, 8.965, 25.628], [0.172, 6.5, 16.916], [5.387, 8.963, 25.624], [5.309, 5.192, 22.014], [0.058, 6.7, 21.512], [5.408, 7.678, 21.142], [3.637, 2.566, 25.19], [-0.078, 5.51, 19.923], [3.648, 0.96, 21.426], [7.368, 10.557, 19.834], [0.094, 0.079, 19.838], [3.64, 4.035, 23.799], [7.139, 4.034, 23.808], [8.832, 4.013, 20.272], [1.895, 6.522, 25.572], [1.797, 0.023, 21.948], [0.136, 4.038, 23.811], [7.136, 2.561, 25.194], [8.445, 8.326, 18.139], [5.469, 0.244, 21.966], [8.886, 6.521, 25.579], [3.544, 6.879, 21.222], [0.181, 1.604, 21.388], [3.025, 7.894, 19.579], [4.626, 5.224, 15.534], [1.983, 5.339, 21.994], [1.89, 3.714, 25.62], [7.141, 1.309, 23.608], [1.729, 9.248, 20.301], [3.645, 6.563, 23.614], [0.129, 1.312, 23.613], [7.615, 5.882, 19.808], [5.389, 5.152, 24.096], [0.134, 9.284, 23.814], [7.14, 6.562, 23.617], [3.204, 0.092, 19.695], [3.635, 9.283, 23.807], [8.885, 3.712, 25.628], [9.425, 6.411, 18.392], [3.587, 3.987, 21.507], [3.638, 7.814, 25.2], [7.677, 8.941, 16.249], [0.136, 7.817, 25.207], [8.887, 5.153, 24.104], [2.141, 2.518, 21.455], [5.388, 1.269, 25.56], [7.137, 7.814, 25.204], [3.636, 1.308, 23.608], [8.94, 0.09, 21.879], [7.139, 9.281, 23.809], [5.388, 6.519, 25.573], [8.928, 9.38, 20.155], [0.135, 2.565, 25.198], [8.92, 2.6, 21.828], [5.388, 10.397, 24.091], [0.139, 6.564, 23.622], [8.885, 8.964, 25.632], [1.885, 10.4, 24.096], [5.384, 3.711, 25.62], [6.999, 6.583, 21.53], [3.625, 5.226, 19.99], [1.775, 7.89, 21.794], [8.899, 5.321, 22.002], [1.885, 1.273, 25.564], [8.885, 10.401, 24.097], [7.242, 1.368, 21.377], [1.89, 5.154, 24.098], [7.26, 2.803, 19.911], [8.883, 1.27, 25.571], [-0.1, 2.797, 19.817], [8.839, 4.545, 17.986], [5.789, 4.944, 18.205], [1.657, 4.22, 18.394], [9.268, 9.314, 15.231], [2.022, 5.768, 14.93], [5.383, 8.842, 18.76], [7.036, 0.114, 16.844], [6.439, 9.391, 14.478], [9.086, 1.695, 17.775], [4.71, 2.519, 20.8], [1.204, 8.969, 13.502], [0.809, 9.071, 17.079], [0.089, 8.027, 19.756], [3.462, 2.122, 13.285], [7.666, 1.362, 14.577], [4.608, 7.528, 14.16], [8.952, 5.093, 15.188], [5.351, 1.588, 18.282], [8.283, 8.089, 12.801]]}, "run_times": ["melt and quench of 2 cells with the learned potential PET-MAD, 64 runs (162 atoms): 3,650 to 7,437 s each on 4 vCPUs (AMD EPYC).", "r²SCAN relaxation, 106 runs (162 atoms): 187 to 972 s each on 16 vCPUs (AMD EPYC, Intel Xeon).", "HSE06 single point, 4 runs (162 atoms): 448 to 1,031 s each on 16 vCPUs (AMD EPYC, Intel Xeon).", "r²SCAN relaxation (162 atoms): 435 s on 16 vCPUs (AMD EPYC)."]}